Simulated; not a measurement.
{"material": "amorphous As₁₈Se₈₂", "family": "infrared chalcogenide glasses", "design": {"base": "Se", "second": "As", "second_percent": 18, "third": null, "third_percent": 0, "fourth": null, "fourth_percent": 0}, "nominal_atomic_percent": {"As": 18.0, "Se": 82.0}, "method": "One cell of this glass, which learned potentials quenched from the melt and DFT then relaxed. One cell's values scatter about the glass's. The melts were cooled under a load, which was chosen to bring six trial glasses near their measured densities. So fast a quench leaves more disorder than a real glass has, and the composition may really crystallise or unmix. VASP then calculated the cells in r²SCAN+rVV10 at one k-point, without spin. A cell counts as relaxed if no force is over 0.15 eV/Å. A learned potential proposes how the ions follow a strain or a field, and directions in which it slides are pinned. That can leave one cell's modulus a fifth too high. The moduli are Voigt's averages, an upper bound. Neighbours are counted within 0.4 Å of the sum of their covalent radii but not across four-membered rings, and their means are over the atoms. The mean bond length averages each kind of bond's median. The formation energy is from the elements' crystals and molecules, whose runs had their own cutoff and k-meshes, with no correction. The electrons' responses are plain r²SCAN's. The spectrum is of independent electrons on a finer mesh, with the empty bands raised by HSE06's shift. Tauc's line is fitted where α is 100,000 to 400,000 per cm. The index is at 1550 nm, from that spectrum alone. The index leaves out the defects' absorption, below the Tauc gap or under 0.25 eV in r²SCAN. A nearly gapless cell's index can be a fifth from the others'.", "check_against_measurements": {"summary": "Against measurements on chalcogenide films and glasses, this method's mean error, and its root-mean-square error in a change, were: density 3% low and 4% (32 cases, and 1 with no value); Young's modulus 14% low and 20% (32 cases); index 7% high and 11% (18 cases); dielectric constant κ 4% high and 24% (8 cases, and 2 with no value); Tauc gap 22% low and 29% (27 cases). Over amorphous materials of all sorts, they were 1% high and 2% for 50 bond lengths, and 1% high and 13% for 53 coordination numbers. Between like materials the Tauc gap did no better than predicting no change. There were too few cases to judge dielectric constant κ. No formation energy or thermal conductivity was compared.", "properties": {"density": {"bar": "met", "least_change_taken_as_resolved": "10%"}, "Young's modulus": {"bar": "missed, with an error in a change of 20%, against a bar of 13% and 44% for predicting no change", "least_change_taken_as_resolved": "22%"}, "refractive index": {"bar": "missed, with an error in a change of 11%, against a bar of 3.5% and 22% for predicting no change", "least_change_taken_as_resolved": "13%"}, "mean bond length": {"bar": "missed, with an error in a change of 2.7% among films, against a bar of 2% and 22% for predicting no change", "least_change_taken_as_resolved": "4%"}, "mean coordination number": {"bar": "missed, with an error in a change of 13% (15% among films), against a bar of 10% and 69% for predicting no change", "least_change_taken_as_resolved": "17%"}}, "failed": {"Tauc gap, between like materials": "an error in a change of 29%, against a bar of 9% and 24% for predicting no change"}}, "atoms_in_the_cell": {"As": 18, "Se": 82}, "density_g_per_cm3": 4.316, "youngs_modulus_gpa": 12.252, "mean_coordination": 2.18, "mean_bond_length_angstrom": 2.394, "formation_energy_ev_per_atom": 0.052, "static_dielectric_constant": 11.598, "refractive_index": 2.823, "tauc_gap_ev": 1.378, "bulk_modulus_gpa": 11.166, "shear_modulus_gpa": 4.651, "electronic_dielectric_constant": 7.811, "hse06_gap_between_levels_at_gamma_ev": 1.19, "failures": [], "structure_from_the_learned_potential": {"cubic_cell_side_angstrom": 14.395, "positions_angstrom": {"As": [[12.058, 11.942, 12.08], [8.722, 10.941, 2.662], [11.598, 8.287, 5.077], [0.292, 7.998, 3.586], [9.807, 9.258, 13.22], [10.157, 11.804, 8.122], [7.813, 4.663, 4.473], [7.778, 3.317, 8.113], [10.098, 6.588, 2.067], [5.277, 1.433, 9.264], [4.485, 11.616, 12.925], [4.233, 8.86, 1.09], [11.607, 6.115, 9.736], [14.374, 3.274, 6.231], [13.388, 8.915, 11.282], [13.88, 3.906, 2.522], [4.542, 7.951, 11.81], [0.07, 13.719, 14.265]], "Se": [[7.336, 13.926, 7.365], [1.385, 5.869, 11.071], [9.664, 4.845, 10.447], [0.059, 12.263, 12.371], [1.167, 0.663, 10.978], [1.202, 1.233, 13.291], [12.521, 13.235, 3.075], [2.157, 9.062, 14.181], [4.249, 2.894, 10.906], [13.343, 4.425, 9.693], [6.592, 11.156, 11.795], [9.274, 14.362, 1.81], [7.252, 1.859, 14.363], [12.127, 0.962, 4.112], [8.425, 11.26, 13.282], [1.121, 0.912, 3.534], [10.499, 5.445, 7.421], [14.003, 1.514, 7.76], [1.014, 7.98, 10.172], [14.274, 5.228, 7.707], [13.138, 6.489, 4.669], [1.855, 6.395, 2.694], [7.472, 12.92, 2.041], [3.134, 6.202, 12.676], [5.878, 5.757, 8.977], [13.357, 8.258, 1.63], [10.448, 3.11, 13.658], [2.733, 1.009, 7.585], [3.643, 11.457, 8.752], [1.347, 10.911, 8.958], [2.446, 2.968, 6.386], [3.451, 0.422, 3.921], [10.233, 9.952, 9.661], [8.775, 8.183, 0.781], [11.602, 1.609, 7.811], [10.069, 11.537, 4.653], [7.385, 2.238, 10.215], [9.023, 10.4, 6.44], [0.022, 12.413, 7.73], [1.266, 2.432, 1.756], [6.6, 1.044, 4.033], [11.161, 13.905, 13.11], [11.27, 0.89, 11.167], [12.744, 3.264, 13.245], [5.764, 3.3, 3.901], [4.523, 3.483, 1.667], [4.08, 12.926, 10.477], [8.139, 5.147, 2.127], [12.409, 9.235, 9.05], [11.193, 3.487, 6.332], [3.552, 10.457, 4.434], [8.79, 1.363, 6.968], [5.665, 7.672, 13.898], [12.127, 13.757, 9.625], [4.61, 13.946, 13.564], [3.165, 13.665, 5.867], [13.762, 11.077, 5.878], [1.195, 10.632, 1.266], [6.552, 6.859, 10.907], [6.975, 9.725, 3.745], [9.467, 5.055, 12.781], [8.238, 12.799, 9.207], [11.52, 10.678, 14.183], [12.252, 7.066, 12.136], [2.554, 5.641, 4.852], [7.047, 7.091, 7.274], [2.195, 7.431, 6.372], [5.634, 11.379, 4.824], [13.534, 4.921, 0.37], [9.547, 7.303, 4.31], [6.695, 0.322, 12.718], [8.925, 1.053, 3.985], [1.975, 2.758, 10.325], [11.988, 9.652, 3.062], [5.555, 2.909, 7.324], [11.89, 2.518, 2.377], [2.112, 12.759, 0.827], [5.066, 11.057, 0.918], [6.217, 6.361, 5.239], [3.981, 8.874, 6.229], [5.85, 3.794, 14.212], [0.076, 12.417, 4.089]]}}, "structure_relaxed_by_dft": {"cubic_cell_side_angstrom": 14.439, "positions_angstrom": {"As": [[12.051, 12.059, 12.161], [8.663, 11.017, 2.75], [11.687, 8.236, 5.197], [0.393, 7.971, 3.602], [9.81, 9.459, 13.129], [10.32, 11.951, 8.084], [8.933, 5.321, 4.96], [7.663, 3.56, 8.262], [9.865, 6.544, 1.488], [5.401, 1.461, 9.533], [4.637, 11.336, 13.177], [4.175, 8.674, 1.377], [11.859, 5.979, 9.884], [0.013, 3.252, 6.301], [13.508, 8.96, 11.066], [13.905, 3.791, 2.463], [4.652, 7.686, 12.281], [0.156, 13.593, 14.334]], "Se": [[7.564, 14.212, 7.528], [1.721, 6.004, 10.647], [9.703, 5.055, 10.562], [0.049, 12.093, 12.488], [1.245, 0.29, 10.918], [1.219, 1.09, 13.274], [12.436, 13.351, 2.997], [2.166, 8.978, 0.045], [4.053, 2.814, 11.112], [13.267, 4.046, 9.851], [6.569, 11.011, 11.739], [9.148, 14.386, 1.877], [7.377, 1.683, 14.178], [11.979, 0.958, 4.135], [8.485, 11.492, 13.026], [1.049, 0.802, 3.22], [10.46, 5.503, 6.991], [14.014, 1.445, 7.769], [1.154, 8.167, 9.977], [0.017, 5.006, 8.061], [13.342, 6.549, 4.934], [1.924, 6.288, 2.769], [7.334, 12.977, 2.183], [2.822, 6.168, 12.71], [5.816, 6.243, 9.115], [13.34, 8.151, 1.746], [10.442, 3.052, 13.682], [2.783, 0.884, 7.495], [3.161, 12.213, 8.747], [1.102, 11.07, 8.783], [2.457, 2.877, 6.324], [3.382, 0.423, 3.742], [10.362, 10.094, 9.641], [8.657, 8.413, 0.551], [11.554, 1.634, 7.711], [10.053, 11.648, 4.694], [7.439, 2.475, 10.393], [8.904, 10.677, 6.517], [14.119, 12.482, 7.594], [1.191, 2.346, 1.466], [6.417, 1.519, 3.963], [11.345, 14.081, 13.224], [11.466, 1.035, 11.242], [12.753, 3.24, 13.304], [5.48, 3.579, 3.234], [4.463, 3.204, 1.155], [3.225, 13.313, 10.843], [7.969, 5.403, 2.196], [12.41, 9.144, 8.915], [11.411, 3.475, 6.123], [3.547, 10.26, 4.776], [8.784, 1.75, 7.019], [5.353, 7.035, 0.044], [12.323, 13.908, 9.71], [4.746, 13.762, 13.619], [3.116, 13.672, 5.665], [13.674, 11.119, 5.706], [1.36, 10.659, 1.518], [6.44, 6.329, 11.351], [6.975, 9.708, 3.854], [9.527, 5.067, 12.887], [8.626, 13.192, 9.326], [11.477, 10.823, 14.241], [12.485, 7.003, 11.997], [2.74, 5.635, 4.949], [7.397, 7.557, 7.791], [2.176, 7.358, 6.46], [5.537, 11.393, 4.843], [13.441, 4.945, 0.41], [9.759, 7.405, 3.931], [6.716, 0.122, 12.556], [8.722, 1.412, 3.778], [1.989, 2.498, 10.127], [12.102, 9.615, 3.169], [5.473, 2.845, 7.575], [11.86, 2.492, 2.362], [2.26, 12.692, 0.772], [5.44, 10.68, 0.875], [6.883, 6.419, 5.822], [3.994, 8.773, 6.639], [6.103, 3.651, 13.957], [14.42, 12.557, 3.984]]}}, "run_times": ["melt and quench on a learned NEP in LAMMPS, and an anneal on PET-MAD-S 1.6, 6 runs (100 atoms): 701 to 837 s each on 4 vCPUs (Intel Xeon).", "r²SCAN+rVV10 relaxation in VASP, 6 runs (100 atoms): 548 to 2,835 s each on 16 vCPUs (AMD EPYC, Intel Xeon).", "r²SCAN response to a field in VASP, 4 runs (100 atoms): 1,066 to 1,596 s each on 16 vCPUs (Intel Xeon).", "r²SCAN+rVV10 force constants in VASP, 4 runs (100 atoms): 445 to 817 s each on 16 vCPUs (AMD EPYC, Intel Xeon).", "r²SCAN+rVV10 elastic constants in VASP, 6 runs (100 atoms): 660 to 1,261 s each on 16 vCPUs (AMD EPYC, Intel Xeon).", "HSE06 levels in VASP, 4 runs (100 atoms): 152 to 250 s each on 16 vCPUs (AMD EPYC, Intel Xeon).", "r²SCAN optical spectrum in VASP, 4 runs (100 atoms): 513 to 660 s each on 16 vCPUs (AMD EPYC, Intel Xeon)."]}